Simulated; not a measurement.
{"title": "On bare bixbyite Y₂O₃(111), one Y atom takes 2 SCH₃", "sort": "removal by an acid", "process": "A model of a step in thermal atomic layer etching. Materials and reagents are varied systematically, so this pair needn't be a known or workable etch.", "surface": "bare bixbyite Y₂O₃(111). The reacting atom is one of the top Y atoms, chosen for its low coordination. It starts with 5 O as neighbours.", "notation": "Each energy is that of its equation's right side less the left, so it's negative where energy is released. What isn't in square brackets is a gas.", "series": [{"series": "On oxides, a metal atom takes 2 SCH₃", "what_changes": "the surface", "here": "bare bixbyite Y₂O₃(111)"}, {"series": "On the (111) face of a bixbyite oxide, a metal atom takes 2 SCH₃", "what_changes": "the compound", "here": "Y₂O₃"}, {"series": "On bare bixbyite Y₂O₃(111), one Y atom takes 2 of an anionic ligand", "what_changes": "the ligand", "here": "SCH₃"}, {"series": "On bare bixbyite Y₂O₃(111), one Y atom takes one SCH₃ after another", "what_changes": "their number", "here": 2}], "method": {"slab": "The slab was cut from the bulk crystal, with 3 trilayers, of which the lowest is held. Its back is bare and relaxed. For this record DFT relaxed all but the 40 held atoms of the slab's 120 (Y₄₈O₇₂), in a periodic cell of 14.97 by 14.97 Å at 120° (1.94 nm²) that is 27.5 Å high.", "dft": "Plane-wave PAW DFT in our DFT code, with a cutoff of 570 eV (around which the plane waves fade out), the Γ point alone, Gaussian smearing of 0.02 eV and a dipole correction. Each gas is one molecule in a box, at the same cutoff. Structures were converged on r²SCAN+rVV10's own forces, to 0.03 eV/Å unless a doubt says otherwise, by our optimiser, in which a learned potential only chooses the next point. Each energy is then a single point with a search for lower electronic states, magnetic ones included. The values in HSE06-D3(BJ), rev-vdW-DF2, RPBE and ωB97M-V are such single points on r²SCAN+rVV10's structures, and not those methods' own minima or saddles. RPBE has no dispersion term, so can put a state that dispersion binds, as it does a large adsorbed molecule, far too high.", "search": "Each changed surface was searched with the potential PET-MAD-S 1.6, learned from r²SCAN without spin, with D3(BJ) added, in 480 to 624 relaxations from random starts, short hot dynamics, ligands placed anew, hops of anions and hops of protons. Only forms in which every ligand is whole and bonded to the reacting atom, and no other metal atom has moved by over 1.6 Å, were counted. Those counts include a deeper search, from new starts and with more moves of anions, for the surface with 1 SCH₃ on its Y atom and 1 H on its O atoms and the surface with 2 SCH₃ on its Y atom and 2 H on its O atoms. More starts were then made from these states' forms and their relatives' (with other ligands, or more or fewer, on this slab or a like one), and most were first relaxed and ranked with a second learned potential. Such a start led DFT to the given form of [the surface with 2 SCH₃ on its Y atom and 2 H on its O atoms]. This record's counts and times leave out that ranking, and the starts that weren't kept. Molecules' shapes and spins were searched with the learned potential OrbMol-v2. DFT relaxed the lowest one or few of each, and its own lowest is given. A lower form may exist."}, "known_errors": ["This sort missed our check against whether acetylacetone etches oxide powders continuously, a little or not at all, which tests only an order. Over 9 cases, the energy of an atom's whole removal from one flat face in r²SCAN+rVV10 put 7 of 20 like pairs (35%) in the measured order, where the mark was 75% and chance gives 50%. So these energies alone don't tell which oxides an acid etches. No other acid was tested. Split afterwards, 4 of 6 pairs of one valence were right, but only 3 of the other 14. The likely reason is that these energies lack the entropy of the gas that is used up, and so favour a metal that takes more ligands.", "A search with twice the effort and another seed led DFT to a form of one of the changed surfaces over 0.1 eV lower in 11 of 46 repeated cases (by up to 1.33 eV). Those repeats were made without any deeper search. On halides, slabs with 1.5 to 2.1 times the atoms changed 12 cases' energies by 0.076 eV on average (2.1% of their mean size), and by at most 0.22. VASP, on the same structures and where it found the same total moments, changed 26 cases' energies by 0.035 eV on average (1.3% of their mean size), and by at most 0.18. A finer k-mesh changed 24 cases' energies by 0.007 eV on average (0.2% of their mean size), and by at most 0.08.", "With two or more ligands on the atom, one search alone can miss a far lower form. ", "Molecules and crystals passed our check of the changes between like cases, against measured or tabulated enthalpies, which include the vibrations that these energies lack. r²SCAN+rVV10's mean errors, with their shares of the enthalpies' mean size, were 0.17 eV (5%) for 19 sublimations of halides, 0.10 eV (9%) for 13 gaseous dimers and adducts, 0.31 eV (33%) for 9 gas reactions that each exchange two to four F for Cl (half of it from InF₃ alone) and 0.33 eV (35%) for 4 reactions that form gaseous acetylacetonates. In the first two groups its values mostly lie above the enthalpies. On r²SCAN+rVV10's structures the four shares were 4, 8, 50 and 52% in HSE06-D3(BJ); 11, 10, 39 and 46% in rev-vdW-DF2; 43, 42, 41 and 53% in RPBE; 4, 5, 35 and 24% in ωB97M-V.", "Energies are electronic ones, extrapolated to no smearing, with no zero-point, thermal or entropy terms and no spin–orbit coupling. They hold for this slab and coverage, and the slab's size wasn't varied for this case.", "These are differences between minima. No barrier was calculated, nor any decomposition of the ligands, and each gas is the one written molecule, though some would condense or form larger ones."], "values": [{"quantity": "energy to take up the last ligand from its acid", "definition": "[the surface with 1 SCH₃ on its Y atom and 1 H on its O atoms] + CH₃SH → [the surface with 2 SCH₃ on its Y atom and 2 H on its O atoms]", "eV": {"r²SCAN+rVV10": -1.51, "HSE06-D3(BJ)": -1.65, "rev-vdW-DF2": -1.29, "RPBE": -0.65, "ωB97M-V": -1.5}, "agreement": "The 4 methods with dispersion agree on the sign, and span 0.36 eV, or 24% of r²SCAN+rVV10's value. RPBE, without dispersion, has the same sign as r²SCAN+rVV10."}], "notes": ["In the search for the surface with 1 SCH₃ on its Y atom and 1 H on its O atoms, the learned potential met a form 0.60 eV below its own lowest, in which a ligand was no longer bonded to the reacting atom, and which DFT didn't calculate. That form was passed over, so the state may be metastable.", "With 1 SCH₃, 1 of the surface's own O has changed site. That state's energy includes this, on which the methods can differ much.", "In the search for the surface with 2 SCH₃ on its Y atom and 2 H on its O atoms, the learned potential met a form 1.15 eV below the given one, in which a ligand was no longer bonded to the reacting atom, and which DFT didn't calculate. That form was passed over, so the state may be metastable.", "With 2 SCH₃, 2 of the surface's own O have changed site. That state's energy includes this, on which the methods can differ much."], "states": {"about": "All of these are r²SCAN+rVV10's, unless a key names another method. An atom's number is its place in the cell, and a bonded neighbour is any atom within about 1.3 times the sum of the covalent radii. A slab's gap and edges are those of the whole thin slab at its k-points, surface states and underside included, so they aren't the material's own. The dipole is the whole cell's, and is positive where its positive end is on top. Numbers differ from state to state. Positions are those of the reacting atom, its ligands and their bonded neighbours, or of the atoms around a vacancy, with the vacuum along +z.", "each": [{"state": "the starting surface", "formula": "Y₄₈O₇₂", "bonded_neighbours_Å": {"Y106": "O115 2.18, O80 2.20, O111 2.24, O109 2.24, O88 2.40"}, "bonds_that_tie_it_to_the_surface_Å": {"Y106": [2.18, 2.2, 2.24, 2.24, 2.4]}, "bader_charges_e": {"Y106": 2.19}, "gap_eV": {"r²SCAN+rVV10": 3.51, "HSE06-D3(BJ)": 4.38}, "band_edges_from_the_vacuum_eV": {"r²SCAN+rVV10": {"highest_filled": -5.7, "lowest_empty": -2.19}, "HSE06-D3(BJ)": {"highest_filled": -6.37, "lowest_empty": -1.99}}, "dipole_e_Å": 0.0, "positions_Å": "O80 9.28 3.36 11.06; O88 9.46 0.75 12.39; Y106 9.36 3.00 13.22; O109 7.29 2.23 13.59; O111 9.39 5.20 13.59; O115 11.37 2.33 13.72"}, {"state": "the surface with 1 SCH₃ on its Y atom and 1 H on its O atoms", "formula": "Y₄₈CH₄SO₇₂", "other_starts_relaxed_by_dft_lie_higher_by_eV": [0.31, 0.67, 0.8, 0.84, 0.92], "bonded_neighbours_Å": {"Y106": "O109 2.13, O80 2.19, O111 2.21, O88 2.29, S122 2.76", "H121": "O115 0.96"}, "bonds_that_tie_it_to_the_surface_Å": {"Y106": [2.13, 2.19, 2.21, 2.29]}, "ligands'_bonds_to_metal_atoms_Å": ["SCH₃: S122–Y98 2.94, S122–Y103 2.81, S122–Y106 2.76"], "rise_from_its_starting_place_Å": -0.02, "bader_charges_e": {"Y106": 2.15, "S122": -0.81, "sum over the ligands": -0.74}, "gap_eV": {"r²SCAN+rVV10": 3.52, "HSE06-D3(BJ)": 4.39}, "dipole_e_Å": 0.17}, {"state": "the surface with 2 SCH₃ on its Y atom and 2 H on its O atoms", "formula": "Y₄₈C₂H₈S₂O₇₂", "other_starts_relaxed_by_dft_lie_higher_by_eV": [0.28, 0.28], "bonded_neighbours_Å": {"Y106": "O109 2.09, O80 2.14, O88 2.16, S128 2.77, S123 2.86", "H121": "O115 0.96", "H122": "O111 0.96"}, "bonds_that_tie_it_to_the_surface_Å": {"Y106": [2.09, 2.14, 2.16]}, "ligands'_bonds_to_metal_atoms_Å": ["SCH₃: S123–Y101 2.90, S123–Y104 2.75, S123–Y106 2.86", "SCH₃: S128–Y98 2.95, S128–Y103 2.80, S128–Y106 2.77"], "rise_from_its_starting_place_Å": -0.03, "bader_charges_e": {"Y106": 2.09, "S123": -0.8, "S128": -0.81, "sum over the ligands": -1.48}, "gap_eV": {"r²SCAN+rVV10": 3.54, "HSE06-D3(BJ)": 4.42}, "band_edges_from_the_vacuum_eV": {"r²SCAN+rVV10": {"highest_filled": -5.34, "lowest_empty": -1.8}, "HSE06-D3(BJ)": {"highest_filled": -6.01, "lowest_empty": -1.6}}, "dipole_e_Å": 0.38, "positions_Å": "O80 9.24 3.48 11.15; O88 9.58 0.92 12.41; Y98 13.42 3.13 12.94; Y101 11.38 6.74 13.14; Y103 11.44 -0.10 13.33; Y104 7.48 6.76 13.22; Y106 9.11 2.87 13.20; O109 7.21 2.12 13.60; O111 11.25 8.83 14.34; O115 9.48 -1.21 14.34; H121 9.49 -1.27 15.30; H122 11.33 8.89 15.30; S123 9.34 5.33 14.64; C124 8.93 4.74 16.32; H125 9.39 5.39 17.05; H126 9.29 3.72 16.45; H127 7.85 4.76 16.45; S128 11.29 2.28 14.80; C129 12.10 3.21 16.14; H130 13.13 2.88 16.20; H131 11.59 3.00 17.08; H132 12.05 4.27 15.90"}, {"state": "CH₃SH", "formula": "CH₄S", "bonded_neighbours_Å": {"H1": "S2 1.34"}, "bader_charges_e": {"H1": -0.06, "S2": 0.02}}]}, "run_times": ["r²SCAN+rVV10 relaxation in our DFT code, with the learned potential PET-MAD choosing the steps, 14 runs (120 to 132 atoms): 65 to 278 s each on 16 vCPUs (AMD EPYC, AMD EPYC 9755, Intel Xeon).", "r²SCAN+rVV10 single point in our DFT code, with a search for lower electronic states, 14 runs (120 to 132 atoms): 150 to 372 s each on 16 vCPUs (AMD EPYC, AMD EPYC 9755, Intel Xeon, Intel Xeon 6975P-C).", "search for low forms with the learned potential PET-MAD and D3(BJ), 6 runs (122 to 132 atoms): 1,427 to 4,353 s each on 16 vCPUs (AMD EPYC, Intel Xeon).", "search for low forms with the learned potential PET-MAD and D3(BJ) (120 atoms): 2,345 s on 32 vCPUs (AMD EPYC).", "rev-vdW-DF2 single point in our DFT code, with a search for lower electronic states, 3 runs (120 to 132 atoms): 75 to 151 s each on 16 vCPUs (AMD EPYC, Intel Xeon, Intel Xeon 6975P-C).", "RPBE single point in our DFT code, with a search for lower electronic states, 3 runs (120 to 132 atoms): 60 to 101 s each on 16 vCPUs (AMD EPYC, Intel Xeon 6975P-C).", "HSE06-D3(BJ) single point in our DFT code, with a search for lower electronic states (120 atoms): 18 s on one H200.", "ωB97M-V single point in our DFT code, with a search for lower electronic states (120 atoms): 44 s on one H200.", "HSE06-D3(BJ) single point in our DFT code, with a search for lower electronic states, 2 runs (126 to 132 atoms): 22 to 25 s each on one H100.", "ωB97M-V single point in our DFT code, with a search for lower electronic states, 2 runs (126 to 132 atoms): 76 to 77 s each on one H100.", "search for a molecule's low forms with the learned potential OrbMol-v2 (6 atoms): 11 s on 8 vCPUs (AMD EPYC).", "r²SCAN+rVV10 relaxation of a molecule in our DFT code, with the learned potential OrbMol-v2 choosing the steps (6 atoms): 18 s on 16 vCPUs (AMD EPYC).", "r²SCAN+rVV10 single point of a molecule in our DFT code, with a search for lower electronic states (6 atoms): 41 s on 8 vCPUs (AMD EPYC).", "rev-vdW-DF2 single point of a molecule in our DFT code, with a search for lower electronic states (6 atoms): 25 s on 8 vCPUs (AMD EPYC).", "RPBE single point of a molecule in our DFT code, with a search for lower electronic states (6 atoms): 13 s on 8 vCPUs (AMD EPYC).", "HSE06-D3(BJ) single point of a molecule in our DFT code, with a search for lower electronic states (6 atoms): 25 s on 8 vCPUs (AMD EPYC).", "ωB97M-V single point of a molecule in our DFT code, with a search for lower electronic states (6 atoms): 85 s on 8 vCPUs (AMD EPYC)."]}